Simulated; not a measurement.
{"formula": "TiMnRuSb", "space_group": "F-43m", "property": "elastic stiffness", "method": {"name": "r²SCAN, from the stresses under strains of about 1% with the atoms relaxed, at 0 K", "program": "dft", "known_error": "In our tests of r²SCAN on semiconductors and insulators without moments, the bulk modulus was typically 6% from the measured one (167 crystals), and the shear modulus 4%, mostly too high (57). The strained cells have tetrahedra with Blöchl's correction."}, "notes": ["The constants are the independent ones, in Voigt's notation.", "The first three moduli are a polycrystal's, as Hill's means of Reuss's and Voigt's bounds, and they give the sound speeds and the Debye temperature. The hydrostatic bulk modulus is a single crystal's, in the limit of zero pressure. The minimum conductivity is Cahill's estimate of what vibrations alone would carry in the same solid fully disordered, at high temperature, and isn't the crystal's.", "An elastically stable crystal can still have unstable vibrations.", "The values leave out spin–orbit coupling."], "caution": "The crystal's structure or ground state is in some doubt; see the notes after the results.", "values": {"bulk_modulus_GPa": 218, "shear_modulus_GPa": 118, "young_modulus_GPa": 301, "poisson_ratio": 0.27, "elastically_stable": true, "elastic_constants_GPa": {"C11": 381, "C12": 136, "C44": 116}, "density_g_per_cm3": 9.33, "hydrostatic_bulk_modulus_GPa": 218, "bulk_modulus_bounds_GPa": [218, 218], "shear_modulus_bounds_GPa": [118, 118], "universal_anisotropy_index": 0.01, "bulk_over_shear_modulus": 1.84, "young_moduli_along_x_y_z_GPa": [310, 310, 310], "linear_compressibilities_along_x_y_z_per_TPa": [1.53, 1.53, 1.53], "longitudinal_sound_speed_km_per_s": 6.35, "transverse_sound_speed_km_per_s": 3.56, "mean_sound_speed_km_per_s": 3.96, "debye_temperature_K": 484, "minimum_lattice_thermal_conductivity_W_per_m_K": 1.3}, "structure": {"cell": {"a": 6.143}, "sites": [["Ti", "4a", 0, 0, 0], ["Mn", "4c", 0.25, 0.25, 0.25], ["Ru", "4d", 0.75, 0.75, 0.75], ["Sb", "4b", 0.5, 0.5, 0.5]], "relaxed_in": "r²SCAN", "starting_structure": "a calculated one from the Open Quantum Materials Database"}, "ground_state": {"method": "r²SCAN", "program": "dft", "energy_above_hull_meV_per_atom": 204, "magnetic_order": "none"}, "notes_on_the_results": {"notes": ["The remaining notes are on the crystal's structure and ground state.", "In r²SCAN, a gap as narrow as this crystal's is often half the real one, or less."]}, "run_times": {"this_property": ["r²SCAN relaxation in a fixed cell for the elastic constants, 2 runs (4 atoms, 17×17×17 k-mesh, 4 steps): 18 to 19 s each on 16 vCPUs (AMD EPYC)."]}}